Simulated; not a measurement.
{"formula": "Ca3BiO6", "space_group": "R-3", "property": "surface energy and work function", "of": {"face": "(1 0 -1 1)", "termination": "half a plane of Bi, with CaO2 at 0.46 Å beneath it as cut"}, "method": {"name": "r²SCAN on a slab", "program": "dft", "known_error": "In our r²SCAN tests on four faces of Fe and Ni, work functions were 0.25 to 1.0 eV too low, and Fe's mean surface energy matched measurement; other magnets' are untested."}, "notes": ["The slab was started in the crystal's magnetic order, and no other was tried at the face.", "The surface stress is rough: in our test on one face of a metal, it went from 0.8 to 1.9 N/m with the mesh and the thickness.", "The cut leaves half of one plane on each side, and a face that ends in a whole plane can have very different values.", "The cut breaks 13.3 Ca–O (2.30 to 2.39 Å) and 6.6 Bi–O (2.11 Å) bonds per nm², for the two new faces together.", "The slab is bare and stoichiometric. A learned potential (PET-OMat) chose its cut and starting positions, from which r²SCAN relaxed it, with its middle held. A reconstruction may have been missed, and no other thickness was tried.", "The values leave out spin–orbit coupling.", "The remaining notes are on the crystal's structure and ground state.", "r²SCAN can give a metal moments that are too large, or that the real one lacks, and can choose the wrong order."], "caution": "Some of these results are doubtful; see the notes after them.", "values": {"surface_energy_J_per_m2": 0.63, "work_function_eV": 4.64, "tensile_surface_stress_averaged_over_directions_N_per_m": 0.1, "outer_atoms_move_out_from_slab_middle_A": {"Bi": -0.01}}, "structure": {"cell": {"a": 9.63, "c": 11.329}, "sites": [["Ca", "18f", 0.0385, 0.2675, 0.2084], ["Bi", "3a", 0, 0, 0], ["Bi", "3b", 0, 0, 0.5], ["O", "18f", 0.0268, 0.1816, 0.8844], ["O", "18f", 0.0286, 0.2007, 0.4046]], "relaxed_in": "r²SCAN", "starting_structure": "a calculated one from the Alexandria database", "slab": {"atoms": 80, "thickness_A": 13.4, "surface_cell": {"a": 6.72, "b": 13.44, "gamma": 88.5}}}, "ground_state": {"method": "r²SCAN", "program": "dft", "energy_above_hull_meV_per_atom": 86, "magnetic_order": "ferromagnetic"}, "notes_on_the_results": {"notes": ["Relaxing forms new O–O bonds of 1.35 Å.", "It moves O atoms by up to 1.4 Å, so the values are of a face that has rearranged, and may no longer end as it was cut.", "The remaining notes are on the crystal's structure and ground state.", "The crystal's carriers and moments are those of holes in its anions' p bands. A functional without exact exchange spreads such holes too far, and so can a hybrid on the same symmetric structure. A real crystal would probably trap them, on single anions or in bonds between two, and not be a magnetic metal."]}, "run_times": {"this_property": ["The learned potential PET-OMat, first guess at the structure, which DFT may not use (20 atoms): 9 s on 4 vCPUs (AMD EPYC).", "The learned potential PET-OMat, screening and relaxations of candidate slabs, 4 runs: from 1.9 min (at most 96 atoms, 1 face) to 6.3 min (at most 96 atoms, 12 faces) on 16 vCPUs (AMD EPYC), summing to 16 min.", "r²SCAN relaxation in a fixed cell, 4 runs (spin-polarised, cell with vacuum): from 5.4 min (80 atoms, 18 k-points, 8 steps) to 10 min (60 atoms, 24 k-points, 12 steps) on 16 vCPUs (AMD EPYC), summing to 30 min.", "r²SCAN single point, 7 runs (spin-polarised): from 89 s (20 atoms, 756 k-points) to 12 min (80 atoms, 36 k-points, cell with vacuum) on 16 vCPUs (AMD EPYC), summing to 45 min.", "Together these used 24 vCPU-hours.", "These runs were for 4 cuts of its faces together."]}}